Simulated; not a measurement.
{"formula": "Ir3PdGe4", "space_group": "Pm", "property": "electric field gradients and quadrupole couplings", "method": {"name": "r²SCAN", "program": "our DFT code", "known_error": "These runs use's own PAW data, which differ from the ground state's."}, "notes": ["The gradients are for atoms at rest. Vzz is the tensor's principal value of largest size. A coupling is the size of eQVzz/h, for the isotope's tabulated quadrupole moment Q (Stone, IAEA, INDC(NDS)-0833, 2021). A site's number counts its element's sites in the structure's order.", "Spin–orbit coupling is left out, which can move the gradients at and beside Ir. In our tests it moved some heavy elements' by next to nothing, and Bi's in Bi₂Se₃ by over half."], "caution": "Some of these results are doubtful; see the notes after them.", "values": {"sites": {"Ir1": {"Vzz_1e21_V_per_m2": 19.8, "asymmetry": 0.2, "Vzz_axis": "along b", "isotope": "191Ir", "quadrupole_coupling_size_MHz": 391, "highest_NQR_line_MHz": 197}, "Ir2": {"Vzz_1e21_V_per_m2": 18.8, "asymmetry": 0.51, "Vzz_axis": "along b", "isotope": "191Ir", "quadrupole_coupling_size_MHz": 371, "highest_NQR_line_MHz": 194}, "Ir3": {"Vzz_1e21_V_per_m2": 17.9, "asymmetry": 0.44, "Vzz_axis": "along b", "isotope": "191Ir", "quadrupole_coupling_size_MHz": 354, "highest_NQR_line_MHz": 183}, "Pd": {"Vzz_1e21_V_per_m2": 7.27, "asymmetry": 0.79, "isotope": "105Pd", "quadrupole_coupling_size_MHz": 116, "highest_NQR_line_MHz": 31.8}, "Ge1": {"Vzz_1e21_V_per_m2": -4.86, "asymmetry": 0.68, "isotope": "73Ge", "quadrupole_coupling_size_MHz": 23.0, "highest_NQR_line_MHz": 3.69}, "Ge2": {"Vzz_1e21_V_per_m2": -9.36, "asymmetry": 0.35, "isotope": "73Ge", "quadrupole_coupling_size_MHz": 44.3, "highest_NQR_line_MHz": 7.32}, "Ge3": {"Vzz_1e21_V_per_m2": -5.92, "asymmetry": 0.83, "isotope": "73Ge", "quadrupole_coupling_size_MHz": 28.0, "highest_NQR_line_MHz": 4.4}, "Ge4": {"Vzz_1e21_V_per_m2": 10.1, "asymmetry": 0.93, "isotope": "73Ge", "quadrupole_coupling_size_MHz": 47.7, "highest_NQR_line_MHz": 7.37}}}, "structure": {"cell": {"a": 5.591, "b": 3.573, "c": 6.292, "beta": 90.39}, "sites": [["Ir", "1a", 0, 0, 0], ["Ir", "1a", 0.5, 0, 0.0843], ["Ir", "1b", 0.0016, 0.5, 0.5932], ["Pd", "1b", 0.503, 0.5, 0.494], ["Ge", "1a", 0.3005, 0, 0.7183], ["Ge", "1a", 0.8204, 0, 0.3682], ["Ge", "1b", 0.1862, 0.5, 0.2164], ["Ge", "1b", 0.6985, 0.5, 0.8776]], "relaxed_in": "r²SCAN", "starting_structure": "a calculated one from the Open Quantum Materials Database"}, "ground_state": {"method": "r²SCAN", "program": "our DFT code", "energy_above_hull_meV_per_atom": 0, "magnetic_order": "none"}, "notes_on_the_results": {"notes": ["By Löwdin's projections in our DFT code, Ir1's d orbitals hold 8.09 electrons, and dxy + dx²−y² − (dxz + dyz)/2 − dz² is −0.08, with z along the axis of Vzz; Ir2's d orbitals hold 8.10 electrons, and dxy + dx²−y² − (dxz + dyz)/2 − dz² is −0.09, with z along the axis of Vzz; Ir3's d orbitals hold 8.11 electrons, and dxy + dx²−y² − (dxz + dyz)/2 − dz² is −0.07, with z along the axis of Vzz. These counts move charge from anions to cations, so they compare only between sites with like neighbours, and to about 0.03 electron. A positive imbalance makes Vzz more positive, but uneven p orbitals, which aren't counted, often outweigh it.", "The gradient at Pd is what is left of large parts that cancel. In our repeats of gradients over 0.3 × 10²¹ V/m² that passed our other checks, our DFT code's and VASP's sizes differed by over a quarter at 3 of 36 sites of Pd.", "The gradient at Ir1, Ir2 and Ir3 is less sure than the known error says.", "At Pd, Ge1, Ge2, Ge3 and Ge4, a coarser mesh of k-points may change the gradient by up to a quarter, or by 0.04 × 10²¹ V/m² where it is small.", "Where the asymmetry is near 1, Vzz's sign and axis say little."]}, "run_times": {"this_property": ["Our DFT code, r²SCAN single point with electric field gradients (8 atoms, 3,168 k-points): 62 s on 16 vCPUs (Intel Xeon).", "Our DFT code, r²SCAN single point with electric field gradients on a coarser k-mesh as a check (8 atoms, 1,456 k-points): 3.7 min on 4 vCPUs (Intel Xeon).", "Our DFT code, r²SCAN single point (8 atoms, 672 k-points): 23 s on 16 vCPUs (AMD EPYC).", "Together these used 37 vCPU-minutes."]}}